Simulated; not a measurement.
{"formula": "Sc6P2SeS3", "space_group": "C2/m", "property": "optical response and colour of a metal", "method": {"name": "r²SCAN", "program": "dft", "known_error": "In our tests on 21 metals, its reflectance near 633 nm missed the measured one by 4 percentage points in the median, but by 19 to 28 in copper, TiN and AuAl₂, and in an earlier test by 38 in VN."}, "notes": ["The spectrum is that of independent particles, without local fields or spin–orbit coupling. The free electrons' damping isn't calculated, but taken as 0.1 eV. The transitions between bands are smeared by 0.1 eV, and their lifetimes, which would smooth peaks and dips, are left out.", "A reflectance is a flat surface's at normal incidence, and the colour is that of its mirror reflection in daylight. They and ε are means over polarisations. The film is free-standing and has that mean ε, and the sunlight is AM1.5G. The sphere is far smaller than the wavelength, and a value for a range is a mean over photon energy. The dip is the lowest clear local minimum from 390 to 750 nm, and its place is only rough.", "The lowest plasmon is taken as the first energy at which ε₁ rises through zero with an ε₂ under 2, or under 5 if that zero is sharp. The strongest peak of energy loss can lie far higher."], "structure": {"cell": {"a": 16.311, "b": 3.737, "c": 7.499, "beta": 103.15}, "sites": [["Sc", "4i", 0.1696, 0, 0.5783], ["Sc", "4i", 0.1721, 0, 0.0991], ["Sc", "4i", 0.4951, 0, 0.7315], ["P", "4i", 0.3331, 0, 0.6655], ["Se", "2a", 0, 0, 0], ["S", "2c", 0, 0, 0.5], ["S", "4i", 0.3361, 0, 0.1643]], "relaxed_in": "r²SCAN", "starting_structure": "a calculated one from the Alexandria database"}, "values": {"unscreened_plasma_energy_of_free_electrons_eV": 3.81, "least_unscreened_plasma_energy_over_polarisations_eV": 3.11, "polarisation_of_plasmon_and_onset": "in the direction in which the crystal conducts best", "lowest_plasmon_eV": 1.91, "interband_onset_eV": null, "width_of_clear_window_above_plasmon_eV": 0.0, "reflectance_percent": {"450 nm": 24, "550 nm": 15, "633 nm": 18, "650 nm": 23}, "permittivity_at_633_nm": {"ε1": 0.43, "ε2": 2.4}, "dip_in_reflectance": {"wavelength_nm": 590, "reflectance_percent": 14}, "interband_ε2": {"0.5 eV": 83, "0.75 eV": 23, "1 eV": 8.5, "1.25 eV": 5.1, "1.5 eV": 3.3, "2 eV": 2.3, "3 eV": 5.4, "5 eV": 7.2}, "colour_CIELAB": {"L*": 47, "a*": 6, "b*": -13, "C*": 14}, "sunlight_absorbed_by_an_opaque_piece_percent": 48, "daylight_through_a_10_nm_film_percent": 73, "width_of_hyperbolic_range_eV": 0.0, "absorption_of_a_small_sphere_in_water_um2_per_um3": {"400 to 700 nm": 18, "700 to 1350 nm": 21}, "mean_interband_ε2_from_800_to_2500_nm": 17}, "ground_state": {"method": "r²SCAN", "program": "dft", "energy_above_hull_meV_per_atom": 16, "magnetic_order": "none"}, "notes_on_the_results": {"notes": ["The free electrons' plasma energy is 3.81 eV (4.5 along b, 3.7 at 16° from a and 3.1 at 30° from c). The plasmon is given for light polarised in the direction in which the crystal conducts best. With the transitions between bands, the lowest plasmon lies at 1.91 eV, where that polarisation's ε₁ rises through zero and ε₂, with the free electrons' part, is 1.9.", "Up to 8 eV, the mean ε₂ of the transitions between bands has a local peak of 7.9 at 5.8 eV. For light polarised in the direction in which the crystal conducts best, the ε₂ of the transitions between bands is already over 1 at 0.3 eV, the lowest energy that is looked at, so no onset is given. It is over 1 at the plasmon, so no clear window, in which it would stay under 1, opens there.", "At 633 nm, by axis, ε is −0.11 + 3.1i at 6° from c, 0.61 + 2.0i along b and 0.79 + 2.1i nearly perpendicular to the bc plane. Depending on the polarisation, the reflectance runs from 14 to 25%, a contrast of 12 points by the unrounded values.", "Between 0.5 and 5 eV, a small sphere of it in water absorbs with its most prominent peak at 1.67 eV, where its cross-section for each volume is 67 μm² per μm³ and ε is −3.5 + 2.0i for the polarisation that absorbs most. The sphere's plasmon needs ε₁ near −3.5 and a small ε₂.", "From 7.66 eV to 8 eV, the highest that is looked at, ε₁ is negative for one polarisation and positive for another, and that is the widest of several such stretches. But to count as hyperbolic it has to be larger in size than ε₂ in both, and no such range is 0.05 eV wide. Within that stretch it comes nearest at 7.77 eV, where ε is −0.18 + 5.7i along a and 0.19 + 5.5i perpendicular to the ab plane."]}, "run_times": {"this_property": ["r²SCAN single point with independent-particle optics (12 atoms, 288 k-points, 144-point k-mesh for the optics, 152 bands, k·p interpolation between the k-points): 55 s on 16 vCPUs (AMD EPYC)."]}}